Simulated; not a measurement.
{"formula": "K3Tl3MnBr8", "space_group": "R-3m", "property": "effective masses", "method": {"name": "r²SCAN+U+rVV10 without spin–orbit coupling or phonons, as the bare bands' conductivity masses, averaged over each edge's carriers at 300 K", "program": "The DFT code and BoltzTraP2 26.3.1", "known_error": "We have no test on magnets, whose masses depend strongly on the functional and the U."}, "notes": ["A carrier's mass is the harmonic mean over directions.", "The distance to the next band is the least at one k-point, among the states within 0.1 eV of the edge.", "A density-of-states mass is that of one band with both spins which would hold as many carriers.", "Spin–orbit coupling on its heavy atoms can change the masses markedly.", "The moments are held in their order, which a real crystal may have lost at 300 K. Another order, even of nearly the same energy, can halve or double a heavy mass.", "These masses can depend strongly on the U, and with the same U two codes differed by a quarter in one of our tests. Real carriers in such a crystal may hop as small polarons, which are left out.", "Coordinates of k are in the reciprocal axes of the conventional cell.", "The remaining notes are on the crystal's structure and ground state.", "In our tests on five chlorides and bromides, the gap in r²SCAN with a U was up to 1.5 eV too narrow.", "With spin–orbit coupling a gap in r²SCAN+U+rVV10 is usually too narrow, so it needn't be nearer the real one than the gap without.", "r²SCAN+U+rVV10 can choose the wrong magnetic order, or give one to a crystal that really has none."], "caution": "The crystal's structure or ground state is in some doubt; see the notes after the results.", "values": {"electron_mass_mₑ": 1.0, "electron_masses_by_direction_mₑ": {"in the ab plane": 1.1, "along c": 0.85}, "electron_density_of_states_mass_mₑ": 1.5, "effective_density_of_conduction_states_at_300_K_per_cm3": 4.7e+19, "conduction_bottom_at": "zone-boundary point k = (0, 0, 1.5)", "distance_to_the_next_conduction_band_of_its_spin_eV": 0.0, "distance_to_the_conduction_bottom_of_the_other_spin_eV": 0.02, "hole_mass_mₑ": 1.2, "hole_masses_by_direction_mₑ": {"in the ab plane": 2.2, "along c": 0.59}, "hole_density_of_states_mass_mₑ": 1.0, "effective_density_of_valence_states_at_300_K_per_cm3": 2.7e+19, "valence_top_at": "zone-boundary point k = (0, 0, 1.5)", "distance_to_the_next_valence_band_of_its_spin_eV": 0.13, "distance_to_the_valence_top_of_the_other_spin_eV": 0.02}, "structure": {"cell": {"a": 9.133, "c": 22.776}, "sites": [["K", "9d", 0.5, 0, 0.5], ["Tl", "9e", 0.5, 0, 0], ["Mn", "3b", 0, 0, 0.5], ["Br", "6c", 0, 0, 0.2473], ["Br", "18h", 0.1416, 0.8584, 0.5693]], "relaxed_in": "r²SCAN+U+rVV10 (U = 1.7 eV on Mn)", "starting_structure": "a calculated one from the Alexandria database"}, "ground_state": {"method": "r²SCAN+U+rVV10", "program": "dft", "energy_above_hull_meV_per_atom": 41, "magnetic_order": "ferromagnetic", "kind_of_order_is_decided_in_this_method": false}, "notes_on_the_results": {"notes": ["The remaining notes are on the crystal's structure and ground state.", "The magnetic order is undecided, since the lowest states are too close to rank with confidence. The spins lie 9.1 Å or more apart and hardly couple, so they would be paramagnetic at all but the lowest temperatures."]}, "run_times": {"this_property": ["r²SCAN+U+rVV10 single point with band energies, 6 runs (15 atoms, 4×4×4 k-mesh, spin-polarised): from 9 s (bands at 3 k-points) to 72 s (bands at 320 k-points) on 16 vCPUs, summing to 3.7 min.", "BoltzTraP2, band interpolation and Boltzmann transport (15 atoms, 16 bands, 350 irreducible k-points): 9 s on 4 vCPUs (AMD EPYC).", "Together these used 60 vCPU-minutes."]}}